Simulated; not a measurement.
{"formula": "ZrSiO4", "space_group": "I4_1/amd", "property": "a dopant's or impurity's charge states, levels and formation energy", "of": {"defect": "Sn on Si's site"}, "series": ["Guests on Si's site in ZrSiO4 (I4_1/amd)", "Sn on Si's site in different crystals"], "results": {"r²SCAN": {"method": {"name": "r²SCAN supercell at one k-point, searched from several starting structures in PBEsol, corrected for its size, and set against HSE06's band edges, with the energies of the states that are stable or nearly so from a larger supercell of 252 atoms", "program": "VASP 6.6.1 for the supercells and the alignment of the band edges, and our DFT code for the host's permittivities, gap in HSE06 and competing phases, with our own scripts for the search, the relaxations and the size correction", "known_error": "As it's run here, against 16 measured levels of s and p elements on a site (12 in Si or Ge), this method was 0.09 eV off on average, or 7% of the gap (34% at worst), where guessing mid-gap is 31% off. That passed our mark. It gave no value for 2 more. The tests of the method as it's run here weren't blind: the calculation, and our rules for which values count, were refined after results on those cases had been seen, though nothing was fitted to them. Formation energies were checked only for 8 interstitial 3d metals in Si, and were 0.43 eV (16%) from measured ones on average, and mostly too low.", "formation_energies": "They are VASP's, all lowered by 0.12 eV, which is our DFT code's difference from it on single points at a charge of 0, each with its own elements. That is because VASP's PAW files here are lighter. At a charge of +4 the shifted energy still lies about 0.21 eV above our DFT code's."}, "values": {"host_band_gap_in_HSE06_eV": 6.45, "stable_charges": null, "transition_levels": [{"charges": "+3/+2", "above_valence_band_eV": null, "below_conduction_band_eV": null}, {"charges": "+2/0", "above_valence_band_eV": null, "below_conduction_band_eV": null}, {"charges": "0/-2", "above_valence_band_eV": 5.16, "below_conduction_band_eV": 1.29}], "formation_energy_with_fermi_level_at_valence_band_top_eV": {"+3": 0.67, "+2": null, "0": 2.53, "-1": 7.82, "-2": 12.85}, "formation_energy_with_fermi_level_in_mid_gap_eV": 2.53, "growth_for_these_energies": {"favours_the_defect": "most", "chemical_potentials_from_elements_at_0_K_eV": {"Sn": -3.41, "Si": -7.11}, "in_equilibrium_with": ["solid SnO₂ from the Materials Project", "solid ZrO₂ from the Materials Project"]}, "unpaired_electrons": {"+3": 1, "+2": 0, "0": 0, "-2": 0}, "capture_of_a_carrier": {"charge_before": -2, "captures": "hole", "zero_phonon_line_eV": 5.03, "relaxation_energy_eV": 1.43, "mean_phonon_energy_meV": 57, "huang_rhys_factor": 24.9, "classical_barrier_to_nonradiative_capture_eV": 2.27, "emission_peak_if_radiative_eV": 3.6, "emission_width_at_300_K_eV": 0.75}}, "bader_charges": {"method": "Bader's partition of r²SCAN's density in our DFT code, on VASP's structures and spins, in units of e. They are usually much smaller than formal charges.", "by_the_cell's_charge": {"+4": {"guest": 2.5, "atom_that_it_replaces": 3.32, "nearest_neighbours": [{"element": "O", "count": 5, "mean_charge": -1.4, "in_the_perfect_crystal": -1.52}]}, "+3": {"guest": 2.52, "atom_that_it_replaces": 3.32, "nearest_neighbours": [{"element": "O", "count": 5, "mean_charge": -1.4, "in_the_perfect_crystal": -1.52}]}, "0": {"guest": 2.5, "atom_that_it_replaces": 3.32, "nearest_neighbours": [{"element": "O", "count": 4, "mean_charge": -1.28, "in_the_perfect_crystal": -1.52}]}, "−2": {"guest": 1.47, "atom_that_it_replaces": 3.32, "nearest_neighbours": [{"element": "O", "count": 4, "mean_charge": -1.29, "in_the_perfect_crystal": -1.52}]}}}, "second_code": {"method": "Our DFT code repeated the stable states in r²SCAN as single points on VASP's structures and spins, with its own PAW files and its own energies of the elements. It then searched each for a lower electronic state, with the spin free and the atoms held. The structures, the band edges, any change in a larger supercell and any hydrogen-like estimate are taken from the first calculation, so those aren't checked.", "levels_above_valence_band": {"(0/−2)": {"VASP_eV": 5.16, "dft_eV": 5.19, "difference_as_percent_of_the_gap": 0.4}}, "formation_energy_from_the_elements_in_mid_gap": {"VASP_eV": 6.34, "dft_eV": 6.22, "difference_as_percent": -1.9}, "search_by_charge": {"+4": "It found no state more than 0.05 eV lower.", "+3": "It found no state more than 0.05 eV lower.", "0": "It found no state more than 0.05 eV lower.", "−2": "It found no state more than 0.05 eV lower."}}, "g0w0": {"method": "Our DFT code ran G₀W₀ from r²SCAN, without spin–orbit coupling, on the host's own cell, with a k-mesh of 3×3×3, and on the defect's closed shells, with the supercell's 96 sites and one k-point. A closed shell's quasiparticle gives the level with the atoms held, and our own code corrects that for the cell's size, taking its charge as a point. VASP's energy of the relaxation that follows is added where an electron leaves, and subtracted where one arrives. A level that takes several electrons at once is the mean of its steps. These levels weren't converged in the cell's size or checked against measurements, and a d or f level can depend strongly on the functional from which G₀W₀ starts.", "host's_gap_eV": 7.19, "levels": {"(0/−2)": {"r²SCAN's_level_as_percent_of_HSE06's_gap": 80, "no_value_in_G₀W₀": "Some of the charge went to a band."}}}}, "HSE06": {"method": {"name": "HSE06 supercell at one k-point, with the atoms relaxed from where r²SCAN left them after a search in PBEsol, and corrected for its size, with r²SCAN's changes of energy in a larger supercell of 252 atoms", "program": "Our DFT code, after the semilocal runs in VASP 6.6.1, with our own scripts for the search, the relaxations and the size correction", "known_error": "As it's run here, against 18 measured levels of s and p elements on a site (13 in Si or Ge), this method was 0.08 eV off on average, or 9% of the gap (36% at worst), and mostly too high, where guessing mid-gap is 32% off. That passed our mark. The tests of the method as it's run here weren't blind: the calculation, and our rules for which values count, were refined after results on those cases had been seen, though nothing was fitted to them."}, "values": {"host_band_gap_eV": 6.46, "stable_charges": null, "transition_levels": [{"charges": "+3/0", "above_valence_band_eV": null, "below_conduction_band_eV": null}, {"charges": "0/-2", "above_valence_band_eV": 5.31, "below_conduction_band_eV": 1.15}]}}, "DD-RSH-CAM": {"method": {"name": "DD-RSH-CAM supercell at one k-point, with the atoms relaxed from where r²SCAN left them after a search in PBEsol, and corrected for its size, with r²SCAN's changes of energy in a larger supercell of 252 atoms", "program": "Our DFT code, after the semilocal runs in VASP 6.6.1, with our own scripts for the search, the relaxations and the size correction", "known_error": "As it's run here, against 16 measured levels of s and p elements on a site (13 in Si or Ge), this method was 0.10 eV off on average, or 10% of the gap (42% at worst), and mostly too high, where guessing mid-gap is 31% off. That passed our mark. It gave no value for 2 more. The tests of the method as it's run here weren't blind: the calculation, and our rules for which values count, were refined after results on those cases had been seen, though nothing was fitted to them."}, "values": {"host_band_gap_eV": 8.0, "stable_charges": null, "transition_levels": [{"charges": "0/-2", "above_valence_band_eV": 6.49, "below_conduction_band_eV": 1.51}]}}}, "agreement": "This defect has no settled list of stable charges in r²SCAN, HSE06 or DD-RSH-CAM, so the functionals aren't compared on those, or on whether it has donor or acceptor levels. The one level that can be compared is (0/−2): r²SCAN, HSE06 and DD-RSH-CAM put it 80%, 82% and 81% of the way up their gaps, and differ by 2% of the gap. Levels that aren't settled in r²SCAN and HSE06 are left out of this comparison, and may differ more. These results aren't independent: the hybrids start from r²SCAN's structures and spins, or from each other's, and try no other charge, and r²SCAN takes HSE06's band edges.", "formation_energy_from_the_elements_in_mid_gap": {"about": "The guest comes from its element at 0 K, and any atom that it replaces returns to its own, so no compound limits their chemical potentials. The Fermi level is in the middle of HSE06's gap, and each method has its own lowest charge there. The elements have r²SCAN's structures and magnetic orders in each method, but for weak moments and moves worth under 0.05 eV, and any change that r²SCAN found in a larger supercell is added in each. Unless it's noted otherwise, the r²SCAN and rev-vdW-DF2 values are VASP's, shifted by our DFT code's difference from it on single points in r²SCAN. The HSE06 value comes from the same code and supercells as its levels, with no dispersion forces. The rev-vdW-DF2 value comes from single points in VASP on r²SCAN's structures and spins, at each charge within 0.5 eV of the lowest in r²SCAN. HSE06's and rev-vdW-DF2's formation energies haven't been checked against measurements.", "r²SCAN": {"program": "VASP, shifted towards our DFT code", "charge": 0, "energy_eV": 6.22}, "HSE06": {"program": "our DFT code", "charge": 0, "energy_eV": 6.17, "by_charge_with_fermi_level_at_valence_band_top_eV": {"0": 6.17, "−2": 16.78}}, "rev-vdW-DF2": {"program": "VASP, shifted towards our DFT code", "charge": 0, "energy_eV": 6.15}, "agreement": {"on_the_sign": "they agree", "spread_eV": 0.07, "spread_as_percent_of_the_mean_size": 1}}, "explaining_quantities": {"about": "These are for the first supercell, and the charges that came out stable, except those whose energy is only an estimate. Each functional relaxes from the last one's structure, and stops once it's predicted to gain under 8 meV more (16 in r²SCAN, after its first step), so distances may be a few hundredths of an Å off its own minimum, or still the last one's. One k-point can split bonds that should be equal, by as much as 6% for a soft centre in a narrow gap, and so a splitting of that size doesn't show a real distortion. A guest's move off its site may be false too. Orbitals are Kohn–Sham ones at the supercell's one k-point, which misses the band edges, and count from that functional's own valence-band top with no correction for the cell's charge, so they aren't transition levels. The nearest atoms needn't all be bonded.", "host_band_edges_on_r²SCAN's_structure_with_the_mean_potentials_aligned": {"r²SCAN": {"valence_band_top_eV": 0.0, "conduction_band_bottom_eV": 5.23}, "HSE06": {"valence_band_top_eV": -0.82, "conduction_band_bottom_eV": 5.63}}, "host_static_permittivity_in_r²SCAN_principal_values": [11.9, 12.6, 12.6], "r²SCAN": {"moments_and_shares": "within VASP's atomic spheres", "nearest_atoms_of_the_replaced_atom_Å": {"O": [1.62, 1.62, 1.62, 1.62]}, "by_charge": {"+4": {"is_settled": false, "nearest_atoms_Å": {"O": [1.9, 1.91, 2.05, 2.07, 2.19]}, "guest_off_its_site_Å": 1.72, "largest_move_of_a_host_atom_Å": 1.26, "the_cell's_moment_μB": 2, "moment_on_the_guest_μB": 0.0, "highest_filled_orbital": {"eV": -0.08, "percent_on_the_guest": 0}, "lowest_empty_orbital": {"eV": 0.68, "percent_on_the_guest": 0}}, "+3": {"is_settled": false, "nearest_atoms_Å": {"O": [1.89, 1.9, 2.12, 2.14, 2.18]}, "guest_off_its_site_Å": 1.44, "largest_move_of_a_host_atom_Å": 1.23, "the_cell's_moment_μB": 1, "moment_on_the_guest_μB": 0.0, "highest_filled_orbital": {"eV": 0.28, "percent_on_the_guest": 1}, "lowest_empty_orbital": {"eV": 1.77, "percent_on_the_guest": 0}}, "0": {"is_settled": false, "nearest_atoms_Å": {"O": [1.89, 1.89, 1.89, 1.89]}, "guest_off_its_site_Å": 0.01, "largest_move_of_a_host_atom_Å": 0.3, "the_cell's_moment_μB": 0, "highest_filled_orbital": {"eV": -0.03, "percent_on_the_guest": 0}, "lowest_empty_orbital": {"eV": 5.14, "percent_on_the_guest": 18}}, "-2": {"is_settled": false, "nearest_atoms_Å": {"O": [2.05, 2.07, 2.1, 2.12]}, "guest_off_its_site_Å": 0.65, "largest_move_of_a_host_atom_Å": 1.06, "the_cell's_moment_μB": 0, "highest_filled_orbital": {"eV": 2.97, "percent_on_the_guest": 38}, "lowest_empty_orbital": {"eV": 5.23, "percent_on_the_guest": 0}}}}, "HSE06": {"moments_and_shares": "Hirshfeld's and Voronoi's, in our DFT code", "nearest_atoms_of_the_replaced_atom_Å": {"O": [1.62, 1.62, 1.62, 1.62]}, "by_charge": {"+4": {"is_settled": false, "nearest_atoms_Å": {"O": [1.9, 1.91, 2.04, 2.05, 2.18]}, "guest_off_its_site_Å": 1.76, "largest_move_of_a_host_atom_Å": 1.22, "the_cell's_moment_μB": 2, "moment_on_the_guest_μB": 0.01, "highest_filled_orbital": {"eV": -0.06, "percent_on_the_guest": 0}, "lowest_empty_orbital": {"eV": 2.47, "percent_on_the_guest": 0}}, "+3": {"is_settled": false, "nearest_atoms_Å": {"O": [1.88, 1.89, 2.1, 2.12, 2.17]}, "guest_off_its_site_Å": 1.46, "largest_move_of_a_host_atom_Å": 1.32, "the_cell's_moment_μB": 1, "moment_on_the_guest_μB": 0.01, "highest_filled_orbital": {"eV": 0.47, "percent_on_the_guest": 1}, "lowest_empty_orbital": {"eV": 3.67, "percent_on_the_guest": 1}}, "0": {"is_settled": false, "nearest_atoms_Å": {"O": [1.87, 1.87, 1.87, 1.88]}, "guest_off_its_site_Å": 0.0, "largest_move_of_a_host_atom_Å": 0.28, "the_cell's_moment_μB": 0, "highest_filled_orbital": {"eV": -0.04, "percent_on_the_guest": 0}, "lowest_empty_orbital": {"eV": 6.4, "percent_on_the_guest": 12}}, "-2": {"is_settled": false, "nearest_atoms_Å": {"O": [2.05, 2.05, 2.09, 2.11]}, "guest_off_its_site_Å": 0.63, "largest_move_of_a_host_atom_Å": 1.04, "the_cell's_moment_μB": 0, "highest_filled_orbital": {"eV": 3.47, "percent_on_the_guest": 36}, "lowest_empty_orbital": {"eV": 6.45, "percent_on_the_guest": 0}}}}, "DD-RSH-CAM": {"moments_and_shares": "Hirshfeld's and Voronoi's, in our DFT code", "nearest_atoms_of_the_replaced_atom_Å": {"O": [1.62, 1.62, 1.62, 1.62]}, "by_charge": {"+4": {"is_settled": false, "nearest_atoms_Å": {"O": [1.88, 1.9, 2.01, 2.03, 2.16]}, "guest_off_its_site_Å": 1.77, "largest_move_of_a_host_atom_Å": 1.28, "the_cell's_moment_μB": 2, "moment_on_the_guest_μB": 0.01, "highest_filled_orbital": {"eV": -0.02, "percent_on_the_guest": 0}, "lowest_empty_orbital": {"eV": 4.59, "percent_on_the_guest": 0}}, "0": {"is_settled": false, "nearest_atoms_Å": {"O": [1.88, 1.88, 1.88, 1.88]}, "guest_off_its_site_Å": 0.0, "largest_move_of_a_host_atom_Å": 0.28, "the_cell's_moment_μB": 0, "highest_filled_orbital": {"eV": -0.03, "percent_on_the_guest": 0}, "lowest_empty_orbital": {"eV": 7.94, "percent_on_the_guest": 12}}, "-2": {"is_settled": false, "nearest_atoms_Å": {"O": [2.04, 2.05, 2.08, 2.1]}, "guest_off_its_site_Å": 0.59, "largest_move_of_a_host_atom_Å": 1.0, "the_cell's_moment_μB": 0, "highest_filled_orbital": {"eV": 4.12, "percent_on_the_guest": 39}, "lowest_empty_orbital": {"eV": 7.97, "percent_on_the_guest": 0}}}}}, "structure": {"host": {"relaxed_in": "r²SCAN", "relaxed_by": "our DFT code", "origin_choice": 2, "cell": {"a": 6.623, "c": 5.988}, "sites": [["Zr", "4a", 0, 0.75, 0.125], ["Si", "4b", 0, 0.25, 0.375], ["O", "16h", 0, 0.066, 0.1958]], "starting_structure": "a measured one from the Crystallography Open Database"}, "defect_in_r²SCAN": {"supercell_vectors_Å": [[6.623, -6.623, 5.988], [6.623, 6.623, 5.988], [-6.623, -6.623, 5.988]], "the_16_nearest_atoms_from_the_guest_by_charge_Å": {"+4, not settled": [["O", -1.6, 0.2, -0.99], ["O", 0.07, -1.18, 1.5], ["O", 2.05, 0.07, -0.14], ["O", -0.08, 1.94, 0.72], ["O", 0.57, -1.16, -1.77], ["O", 0.77, 2.07, -1.58], ["Si", 2.12, -1.25, -1.19], ["O", -2.07, -2.06, 0.14], ["O", -2.45, -1.41, 1.12], ["Zr", -1.43, 2.33, -1.37], ["Si", -1.36, 2.17, 1.78], ["Zr", 2.16, -1.21, 1.93], ["O", 2.09, 0.96, 2.19], ["Zr", 2.18, 2.31, 0.32], ["O", -1.39, 0.89, 2.77], ["O", 2.21, -2.38, -0.07]], "+3, not settled": [["O", 0.32, -0.99, 1.58], ["O", -1.46, 0.48, -1.13], ["O", 2.1, 0.27, -0.17], ["O", 0.08, 2.04, 0.64], ["O", 0.7, -1.0, -1.81], ["O", -1.72, -1.64, 0.09], ["Si", 2.25, -1.03, -1.22], ["O", -2.25, -1.19, 1.24], ["O", 0.96, 2.35, -1.66], ["Si", -1.16, 2.37, 1.72], ["Zr", -1.21, 2.55, -1.42], ["O", -1.21, 1.12, 2.74], ["Zr", 2.38, -0.99, 1.9], ["O", 2.38, -2.16, -0.11], ["Zr", -1.22, -0.77, -2.9], ["O", 2.3, 1.16, 2.15]], "0, not settled": [["O", 0.0, 1.32, -1.35], ["O", 1.33, -0.01, 1.34], ["O", -1.33, -0.01, 1.34], ["O", 0.0, -1.33, -1.34], ["Zr", 0.0, -0.01, 3.11], ["Zr", 0.0, -0.01, -3.11], ["O", 0.0, 2.09, 2.58], ["O", 2.09, -0.01, -2.59], ["O", -2.1, -0.01, -2.59], ["O", 0.0, -2.1, 2.59], ["O", 3.26, 1.21, -0.42], ["O", 1.21, 3.26, 0.42], ["O", -1.22, 3.26, 0.42], ["O", -3.27, 1.21, -0.42], ["O", 1.21, -3.27, 0.42], ["O", 3.27, -1.22, -0.42]], "-2, not settled": [["O", -1.51, -0.55, 1.28], ["O", 1.08, -1.0, 1.46], ["O", -0.24, -1.74, -1.15], ["O", -1.14, 0.75, -1.62], ["O", -0.18, 1.52, 2.61], ["Zr", -0.3, 2.65, -1.49], ["Zr", -0.4, -0.56, -2.99], ["O", 3.02, 0.61, -0.31], ["O", 1.78, -0.53, -2.5], ["O", -1.5, 2.7, 0.5], ["O", 0.97, 2.94, 0.5], ["Zr", -0.26, -0.64, 3.07], ["Si", -0.25, 2.75, 1.54], ["Si", 3.0, -0.59, -1.42], ["Zr", 3.04, -0.63, 1.65], ["O", 3.04, -1.83, -0.38]]}}}, "notes": {"on all the methods": ["Charges from +4 to −2 were calculated, in a supercell of 96 atoms whose images lie 11.1 Å apart. There, at one mean-value k-point, away from Γ, VASP relaxed 82 defect structures with PBEsol, and then, with r²SCAN, the best at each charge that the defect held. A relaxation stops, often at its first step in the second functional, once it is predicted to gain under 4 meV more in the first or 8 meV in the second (16 after its first step), and that gain is counted. One that runs out of steps may have up to 50 meV left. The size correction (after Kumagai and Oba) uses a static permittivity of 11.9 to 12.6 by axis. Of the structures in PBEsol, 44 began from random distortions, at charges of +4, +3, 0, −1 and −2, and 22 of these came to no usable end. Where PBEsol left other forms near the best there, the lowest few were relaxed in r²SCAN too. Last, seven in PBEsol began from the best structure of a nearby charge. That stage found no clearly lower state that is counted.", "An electron that might trap itself beside it wasn't sought.", "Only the nearest neighbours are listed, so longer bonds may be left out.", "Every value leaves out spin–orbit coupling, which in r²SCAN hardly changes the host's gap.", "The host was relaxed with its symmetry kept. On a coarser k-mesh that both codes took, VASP's gap with the supercell's PAW files differs from our DFT code's in HSE06 by +0.007 eV (+0.1%), and in DD-RSH-CAM by +0.024 eV (+0.3%).", "DD-RSH-CAM's share of exact exchange comes from the electronic permittivity in r²SCAN, and wasn't made self-consistent. Fitted to the screening in the random-phase approximation on r²SCAN's bands, its inverse range is 1.47 Å⁻¹.", "The search can still miss a lower structure. In 91 settled defects of a random sample, twelve further random starting structures at each charge that they held lowered the least energy at some Fermi level by over 0.1 eV in 11, in r²SCAN's first supercell. The median of those falls was 0.4 eV (17% of the gap), and the largest 1.9 eV. Counting unstable charges too, 27 of 424 states fell by over 0.1 eV. This record's values include no such further random structures.", "To scale any error here, 0.1 eV is 1.6% of this crystal's gap in HSE06. The tests and other runs of ours that the methods' notes cite mostly used earlier builds of the programs."], "on r²SCAN": ["Aligned by the mean electrostatic potential, HSE06's valence-band top lies 0.82 eV below r²SCAN's, and its conduction-band bottom 0.40 eV above r²SCAN's, whose gap is 5.23 eV with the supercell's settings. Unless it is said below, a deep level stays put while those edges move, so its depth changes by that edge's shift.", "With r²SCAN, VASP also relaxed the states that are stable or nearly so in a larger supercell, of 252 atoms whose images lie 14.5 Å apart, and corrected them likewise. That changed their energies by +0.04 eV at +4, −0.03 eV at +3, −0.04 eV at +2, −0.10 eV at +1 with the hole trapped, −0.06 eV at 0, −0.04 eV at −1 and −0.02 eV at −2. The results include those changes, while the structures and the relaxation that follows a capture are the first cell's. Any other charge takes the change of the nearest one that was repeated without a trapped carrier. Counting from the valence-band top, the first cell alone gave (+4/+3) at 0.55 eV; (+3/0) at 0.63 eV; (0/−2) at 5.14 eV. Not all of that is settled.", "The level (0/−2) takes more than one electron at once (negative U), and there the charge −1 lies 0.13 eV higher.", "At a charge of 0, it has 4 O at 1.89 Å, where Si had 4 O at 1.62 Å. At a charge of −2, it has 4 O at 2.05 to 2.12 Å, where Si had 4 O at 1.62 Å, and lies 0.6 Å off the site, and one O atom has moved 1.1 Å away from the defect's site. At a charge of +3, with one unpaired electron and 88% of the atoms' spin on two O, it has 5 O at 1.89 to 2.18 Å, where Si had 4 O at 1.62 Å (of which 2 O are now 2.38 to 2.84 Å away), and lies 1.4 Å off the site, and one O atom has moved 1.2 Å off its site, and two O have formed a bond of 1.34 Å. At a charge of +4, with two unpaired electrons and 87% of the atoms' spin on two O, it has 5 O at 1.90 to 2.19 Å, where Si had 4 O at 1.62 Å (of which 2 O are now 2.92 to 3.04 Å away), and lies 1.7 Å off the site, and one O atom has moved 1.3 Å off its site, and two O have formed a bond of 1.23 Å.", "At a charge of −2 the defect can capture a hole from the valence-band top, which frees 5.03 eV. The atoms then move, by 4.3 amu^½ Å in mass-weighted distance, and give 1.43 eV to phonons, so the emission peaks at 3.60 eV. Of that relaxation, 0.30 eV is the correction for the cell's size, mostly for the ions' polarisation beyond it. The motion and its forces are only those within the cell. By the forces that set off that motion, the phonons' mean energy is 57 meV, and so the Huang–Rhys factor is 25. That makes the band 0.68 eV wide at half its height in the cold, and 0.75 eV at 300 K. The two states' parabolas cross 2.3 eV up, which is the classical barrier to capture without light. Any error in HSE06's gap passes into these energies. This capture is at the level (−1/−2), 5.03 eV above the valence-band top and 1.42 eV below the conduction-band bottom. That isn't among the levels above, since the state at a charge of −1 misses being stable by 0.13 eV where it comes nearest. In that state, with one unpaired electron and 80% of the atoms' spin on one Sn and two O, it has 4 O at 1.99 Å, where Si had 4 O at 1.62 Å, and lies 0.4 Å off the site. Stiff modes rule the phonons' mean energy, so the Huang–Rhys factor is a lower bound. The hole is taken from its band's edge, though by this method it first traps itself in this crystal, by 0.32 eV, which would lower the zero-phonon line by as much. In our tests of an earlier version of this method in GaN, emission peaks were 0.15 to 0.9 eV too low, or 4 to 26% of its gap.", "At a charge of +4 the last hole lies on the host, is repelled by the defect, and is bound by less than the valence-band top moves from r²SCAN to HSE06, so that charge isn't counted. The closed shell at a charge of +2 came out unstable beside a stable open one, from whose structure it may not have been started. So a lower form or spin of it may have been missed, and its energy and levels aren't settled. Whether a charge more positive than +3 is stable isn't known, since that turns on an energy that this method can't give.", "These numbers aren't settled, and are only for information. The charges that came out stable are +4, +3, 0 and −2. With the Fermi level at the valence-band top, the formation energy came out at 0.20 eV at a charge of +4 and 2.13 eV at +2. Counted from the valence-band top, the runs put the level (+4/+3) at 0.47 eV and the level (+3/0) at 0.62 eV.", "With the Fermi level at the valence-band top, the formation energy is 2.14 eV at a charge of +1. By these runs that charge is never stable.", "O₂ is taken as no richer than at 1000 K and 1 bar, and all else is at 0 K. With the Fermi level less than 0.02 eV below the conduction-band bottom its energy is below zero, so it would form until it had pushed the Fermi level back.", "The supercell's shape and volume were held, and the strain around this Sn reaches its images, so the formation energies may be too high or too low.", "The size correction reaches 1.5 eV in the first supercell, so the energy at a charge of +3 is less sure. Its structure at a charge of +2 isn't described here, and may differ by bonds that are broken or made. HSE06 often makes so wide a gap too narrow, by a few tenths of an eV or, in the widest, by over 2 eV, so levels may lie further from one edge or both than is given, and one just inside the true gap may be missed. The edges' error also passes into the formation energies of charged states, and of those with a shallow or localised carrier.", "At a charge of +3, some of the holes are in a bond between the host's own O atoms. In r²SCAN the lowest such bond that we found in the perfect crystal, calculated likewise, has its own level (+2/0) 0.14 eV below the valence-band top.", "The chemical potentials rest on energies at 0 K in r²SCAN, by our DFT code, of the elements, the host and any competing phases, each relaxed within its symmetry and searched for lower magnetic states in small cells. Those phases were picked from lists of known and predicted crystals by earlier calculations and learned potentials' estimates, so one may have been missed. Unmeasured cells that seem to be only the host with a little of the guest weren't counted.", "The formation energy depends only on the difference between the two chemical potentials, and other pairs may give the same.", "Between the charges +4 and +3 this Sn's Bader charge changes by only 0.02 e, so the carriers that make that difference probably lie mostly on the host's atoms.", "Between the charges +3 and 0 this Sn's Bader charge changes by only 0.02 e, so the carriers that make that difference probably lie mostly on the host's atoms."], "on HSE06": ["Our DFT code then relaxed the perfect cell and seven of the defect's structures in HSE06, on the same lattice. The perfect cell's atoms moved by up to 0.01 Å, which gained 0.01 eV, and the defect's structures were given the same moves beforehand. The valence-band top and the gap of 6.46 eV are HSE06's by our DFT code for the crystal's own cell, whose atoms were relaxed likewise, but on a k-mesh and with its symmetry kept. That widened the gap by 0.01 eV.", "The study in r²SCAN has these doubts. At a charge of +4 the last hole lies on the host, is repelled by the defect, and is bound by less than the valence-band top moves from r²SCAN to HSE06, so that charge isn't counted. The closed shell at a charge of +2 came out unstable beside a stable open one, from whose structure it may not have been started. So a lower form or spin of it may have been missed, and its energy and levels aren't settled. Whether a charge more positive than +3 is stable isn't known, since that turns on an energy that this method can't give. The hybrid started only from its structures, so a level beside a charge of +2 isn't settled here either.", "A charge of +4 isn't counted, since in r²SCAN the last carrier at +4 lies on the host, and is repelled by the defect.", "At each structure's end our DFT code searched for a lower electronic state, with the net spin free. The atoms were held in that search, so it can miss a state that is lower only once they have moved. For the states that count it found none more than 0.03 eV lower.", "With r²SCAN, VASP also relaxed the states that are stable or nearly so in a larger supercell, of 252 atoms whose images lie 14.5 Å apart, and corrected them likewise. That changed their energies by +0.04 eV at +4, −0.03 eV at +3, −0.04 eV at +2, −0.10 eV at +1, −0.06 eV at 0, −0.04 eV at −1 and −0.02 eV at −2. HSE06 wasn't run in that cell, and its energies at those charges are given the same changes. Any other charge takes the change of the nearest one that was repeated without a trapped carrier. Where its own hole is spread and not trapped, that state takes the change of the one without it.", "As the Fermi level rises through the gap, the defect's charge seems to go from +4 to +3, then 0, then −2. (+4/+3) isn't settled, and came out 0.55 eV above the valence-band top and 5.91 eV below the conduction-band bottom. (+3/0) isn't settled, and came out 0.70 eV above the valence-band top and 5.76 eV below the conduction-band bottom. It takes more than one electron at once (negative U), and there the charge +2 lies 1.01 eV higher and +1 lies 0.70 eV higher. (0/−2) lies 5.31 eV above the valence-band top and 1.15 eV below the conduction-band bottom. It takes more than one electron at once (negative U), and there the charge −1 lies 0.18 eV higher.", "Counting from the valence-band top, the study from r²SCAN's energies, in HSE06's gap of 6.45 eV on r²SCAN's structure, has (+4/+3) at 0.47 eV; (+3/0) at 0.62 eV; (0/−2) at 5.16 eV. Not all of that study's levels are settled.", "At a charge of 0, it has 4 O at 1.87 Å, where Si had 4 O at 1.62 Å. At a charge of −2, it has 4 O at 2.05 to 2.11 Å, where Si had 4 O at 1.62 Å, and lies 0.6 Å off the site, and one O atom has moved 1.0 Å away from the defect's site. At a charge of +3, with one unpaired electron and 90% of the atoms' spin on two O, it has 5 O at 1.88 to 2.17 Å, where Si had 4 O at 1.62 Å (of which 2 O are now 2.39 to 2.86 Å away), and lies 1.5 Å off the site, and one O atom has moved 1.3 Å off its site, and two O have formed a bond of 1.30 Å. At a charge of +4, with two unpaired electrons and 91% of the atoms' spin on two O, it has 5 O at 1.90 to 2.18 Å, where Si had 4 O at 1.62 Å (of which 2 O are now 2.93 to 3.04 Å away), and lies 1.8 Å off the site, and one O atom has moved 1.2 Å off its site, and two O have formed a bond of 1.18 Å.", "The defect's own relaxation in HSE06 gained 0.13 eV at +4, 0.10 eV at +3, 0.05 eV at +2, 0.01 eV at +1, 0.01 eV at 0, 0.03 eV at −1 and 0.02 eV at −2.", "The following capture's numbers are only for information, and aren't settled, since one of its two states isn't counted as stable. At a charge of −2 the defect can capture a hole from the valence-band top, which frees 5.12 eV. The atoms then move, by 4.4 amu^½ Å in mass-weighted distance, and give 1.51 eV to phonons, so the emission peaks at 3.62 eV. Of that relaxation, 0.30 eV is the correction for the cell's size, mostly for the ions' polarisation beyond it. The motion and its forces are only those within the cell. By the forces that set off that motion, the phonons' mean energy is 57 meV, and so the Huang–Rhys factor is 26. That makes the band 0.69 eV wide at half its height in the cold, and 0.77 eV at 300 K. The two states' parabolas cross 2.2 eV up, which is the classical barrier to capture without light. Any error in HSE06's gap passes into these energies. This capture is at the level (−1/−2), 5.12 eV above the valence-band top and 1.34 eV below the conduction-band bottom. That isn't among the levels above, since the state at a charge of −1 misses being stable by 0.18 eV where it comes nearest. In that state, with one unpaired electron and 42% of the atoms' spin on one Sn, it has 4 O at 1.98 Å, where Si had 4 O at 1.62 Å, and lies 0.4 Å off the site.", "HSE06 often makes so wide a gap too narrow, by a few tenths of an eV or, in the widest, by over 2 eV, so levels may lie further from one edge or both than is given, and one just inside the true gap may be missed.", "The search can miss holes that are trapped on separate anions, and the hybrid was given a further start for them only where its notes say so, on one choice of atoms. So a state with several holes may lie lower than any here, by some tenths of an eV or more, which would move or add levels on the valence band's side.", "At a charge of +3, some of the holes are in a bond between the host's own O atoms. In HSE06 the lowest such bond that we found in the perfect crystal, calculated likewise, has its own level (+2/0) 0.01 eV below the valence-band top."], "on DD-RSH-CAM": ["Our DFT code then relaxed the perfect cell and seven of the defect's structures in DD-RSH-CAM, on the same lattice. The perfect cell's atoms moved by up to 0.01 Å, which gained 0.12 eV, and the defect's structures were given the same moves beforehand. The valence-band top and the gap of 8.00 eV are DD-RSH-CAM's by our DFT code for the crystal's own cell, whose atoms were relaxed likewise, but on a k-mesh and with its symmetry kept. That narrowed the gap by 0.01 eV. DD-RSH-CAM's share of exact exchange falls from 100% at short range to 26% at long range, which is the inverse of the crystal's electronic permittivity, and is half way between at 0.3 Å. Where a band edge is made of d levels whose shell isn't full, DD-RSH-CAM's gap can be far too wide: by 1 to 3 eV in the monoxides from MnO to NiO (Liu et al., 2020, J. Phys.: Condens. Matter 32, 015502). In our tests it is 0.7 eV too wide in TiO₂, whose shell is empty, and in LiCoO₂, whose cobalt has no moment, it is 6.5 eV where HSE06 gives 4.2.", "The study in r²SCAN has these doubts. At a charge of +4 the last hole lies on the host, is repelled by the defect, and is bound by less than the valence-band top moves from r²SCAN to HSE06, so that charge isn't counted. The closed shell at a charge of +2 came out unstable beside a stable open one, from whose structure it may not have been started. So a lower form or spin of it may have been missed, and its energy and levels aren't settled. Whether a charge more positive than +3 is stable isn't known, since that turns on an energy that this method can't give. The hybrid started only from its structures, so a level beside a charge of +2 isn't settled here either.", "A charge of +4 isn't counted, since in r²SCAN the last carrier at +4 lies on the host, and is repelled by the defect.", "At each structure's end our DFT code searched for a lower electronic state, with the net spin free. The atoms were held in that search, so it can miss a state that is lower only once they have moved. For the states that count it found none more than 0.03 eV lower.", "With r²SCAN, VASP also relaxed the states that are stable or nearly so in a larger supercell, of 252 atoms whose images lie 14.5 Å apart, and corrected them likewise. That changed their energies by +0.04 eV at +4, −0.03 eV at +3, −0.04 eV at +2, −0.10 eV at +1, −0.06 eV at 0, −0.04 eV at −1 and −0.02 eV at −2. DD-RSH-CAM wasn't run in that cell, and its energies at those charges are given the same changes. Any other charge takes the change of the nearest one that was repeated without a trapped carrier. Where its own hole is spread and not trapped, that state takes the change of the one without it.", "As the Fermi level rises through the gap, the defect's charge seems to go from +4 to 0, then −2. (+4/0) isn't settled, and came out 1.71 eV above the valence-band top and 6.29 eV below the conduction-band bottom. It takes more than one electron at once (negative U), and there the charge +3 lies 0.03 eV higher, +2 lies 1.21 eV higher and +1 lies 0.58 eV higher. (0/−2) lies 6.49 eV above the valence-band top and 1.51 eV below the conduction-band bottom. It takes more than one electron at once (negative U), and there the charge −1 lies 0.13 eV higher.", "Counting from the valence-band top, the study from r²SCAN's energies, in HSE06's gap of 6.4 eV, has (+4/+3) at 0.47 eV; (+3/0) at 0.62 eV; (0/−2) at 5.16 eV. That puts (+4/+3) 5.98 eV, (+3/0) 5.83 eV and (0/−2) 1.29 eV below HSE06's conduction-band bottom. Not all of that study's levels are settled.", "At a charge of 0, it has 4 O at 1.88 Å, where Si had 4 O at 1.62 Å. At a charge of −2, it has 4 O at 2.04 to 2.10 Å, where Si had 4 O at 1.62 Å, and lies 0.6 Å off the site, and one O atom has moved 1.0 Å away from the defect's site. At a charge of +4, with two unpaired electrons and 94% of the atoms' spin on two O, it has 5 O at 1.88 to 2.16 Å, where Si had 4 O at 1.62 Å (of which 2 O are now 2.93 to 3.05 Å away), and lies 1.8 Å off the site, and one O atom has moved 1.3 Å off its site, and two O have formed a bond of 1.17 Å.", "The defect's own relaxation in DD-RSH-CAM gained 0.31 eV at +4, 0.25 eV at +3, 0.23 eV at +2, 0.06 eV at +1, 0.01 eV at 0, 0.08 eV at −1 and 0.09 eV at −2.", "The following capture's numbers are only for information, and aren't settled, since one of its two states isn't counted as stable. At a charge of +4 the defect can capture an electron from the conduction-band bottom, which frees 6.26 eV. The atoms then move, by 4.2 amu^½ Å in mass-weighted distance, and give 1.71 eV to phonons, so the emission peaks at 4.55 eV. Of that relaxation, 0.27 eV is the correction for the cell's size, mostly for the ions' polarisation beyond it. The motion and its forces are only those within the cell. By the forces that set off that motion, the phonons' mean energy is 130 meV, and so the Huang–Rhys factor is 13. That makes the band 1.11 eV wide at half its height in the cold, and 1.12 eV at 300 K. The two states' parabolas cross 3.0 eV up, which is the classical barrier to capture without light. Any error in DD-RSH-CAM's gap passes into these energies. This capture is at the level (+4/+3), 1.74 eV above the valence-band top and 6.26 eV below the conduction-band bottom. That isn't among the levels above, since the state at a charge of +3 misses being stable by 0.03 eV where it comes nearest. In that state, with one unpaired electron and 94% of the atoms' spin on two O, it has 5 O at 1.88 to 2.16 Å, where Si had 4 O at 1.62 Å (of which 2 O are now 2.39 to 2.88 Å away), and lies 1.5 Å off the site, and one O atom has moved 1.4 Å off its site, and two O have formed a bond of 1.28 Å.", "The search can miss holes that are trapped on separate anions, and the hybrid was given a further start for them only where its notes say so, on one choice of atoms. So a state with several holes may lie lower than any here, by some tenths of an eV or more, which would move or add levels on the valence band's side."]}, "run_times": ["HSE06 single point, with a search for lower states, in our DFT code, 2 runs (96 atoms): 385 to 1,001 s each on 8 vCPUs (AMD EPYC, Intel Xeon).", "HSE06 relaxation, with a search for lower states, in our DFT code, 9 runs (96 atoms): 219 to 3,585 s each on 8 vCPUs (AMD EPYC, Intel Xeon).", "HSE06 band edges of the host in our DFT code (12 atoms): 14 s on 16 vCPUs (AMD EPYC).", "HSE06 relaxation of the host's own cell in our DFT code (12 atoms): 37 s on 8 vCPUs (Intel Xeon).", "HSE06 band edges of the host in our DFT code (12 atoms): 145 s on 8 vCPUs (Intel Xeon).", "DD-RSH-CAM single point, with a search for lower states, in our DFT code, 2 runs (96 atoms): 680 to 1,115 s each on 8 vCPUs (AMD EPYC, Intel Xeon).", "DD-RSH-CAM relaxation, with a search for lower states, in our DFT code, 8 runs (96 atoms): 500 to 11,539 s each on 8 vCPUs (AMD EPYC, Intel Xeon).", "DD-RSH-CAM band edges of the host in our DFT code (12 atoms): 18 s on 16 vCPUs (AMD EPYC).", "DD-RSH-CAM relaxation of the host's own cell in our DFT code (12 atoms): 68 s on 8 vCPUs (AMD EPYC).", "DD-RSH-CAM band edges of the host in our DFT code (12 atoms): 216 s on 8 vCPUs (Intel Xeon).", "HSE06 single point of a reference in our DFT code, 2 runs (2 atoms): 11 to 22 s each on 8 vCPUs (AMD EPYC).", "r²SCAN single point, with a search for lower states, in our DFT code, 5 runs (96 atoms): 43 to 549 s each on 8 vCPUs (AMD EPYC, Intel Xeon).", "r²SCAN single point of a reference in our DFT code, 2 runs (2 atoms): 3 s each on 8 vCPUs (AMD EPYC).", "G₀W₀ of the host in our DFT code (12 atoms): 8 s on 16 vCPUs (AMD EPYC).", "G₀W₀ of a doped supercell in our DFT code, 2 runs (96 atoms): 135 to 268 s each on 16 vCPUs (Intel Xeon)."]}